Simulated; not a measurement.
{"formula": "SrFeN3", "space_group": "Cmcm", "property": "band gap", "method": {"name": "HSE06, without phonons or spin–orbit coupling", "program": "dft", "known_error": "In our tests on 44 magnetic insulators of 3d metals, HSE06 missed the measured gap, mostly an edge of absorption, by 0.7 eV on average, and was usually too wide."}, "notes": ["HSE06's band edges were sought on its k-mesh, at points where the ground state's bands lie at or near their edges, and where its own levels pointed to a narrower gap. So a place that symmetry doesn't fix is usually taken from those bands, and is only rough.", "HSE06 can open a false gap in a magnetic chalcogenide, pnictide or intermetallic compound of V, Cr, Fe, Co or Ni that is really a metal, or make a real gap far too wide: in one of our tests three times the measured one.", "Coordinates of k are in the reciprocal axes of the conventional cell.", "The remaining notes are on the crystal's structure and ground state.", "r²SCAN can choose the wrong magnetic order, or give one to a crystal that really has none."], "caution": "The crystal's structure or ground state is in some doubt; see the notes after the results.", "structure": {"cell": {"a": 4.071, "b": 11.979, "c": 5.662}, "sites": [["Sr", "4c", 0, 0.3828, 0.25], ["Fe", "4c", 0, 0.0933, 0.25], ["N", "4a", 0, 0, 0], ["N", "8g", 0.1509, 0.6917, 0.25]], "relaxed_in": "r²SCAN", "starting_structure": "a calculated one from the Alexandria database"}, "values": {"band_gap_eV": 1.51, "gap_type": "indirect", "valence_top_at": "near k = (0.28, 0.95, 0)", "conduction_bottom_at": "Γ", "least_direct_gap_eV": 1.64, "least_direct_gap_at": "zone-boundary point k = (0, 1, 0)"}, "ground_state": {"method": "r²SCAN", "program": "dft", "energy_above_hull_meV_per_atom": 0, "band_gap_eV": 0.19, "magnetic_order": "antiferromagnetic"}, "notes_on_the_results": {"notes": ["The remaining notes are on the crystal's structure and ground state.", "Calculated moments can open a gap as narrow as this crystal's in one that is really a metal, as r²SCAN's do in TaSe₂, though a real gap may also be wider."]}, "run_times": {"this_property": ["HSE06 single point with band energies (10 atoms, 48 k-points, bands at 2 k-points, spin-polarised): 33 s on 16 vCPUs (AMD EPYC)."]}}